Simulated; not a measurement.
{"formula": "CuAgZn", "space_group": "P4/nmm", "property": "plasma frequency and Fermi velocity", "method": {"name": "r²SCAN", "program": "The DFT code and BoltzTraP2 26.3.1", "known_error": "In our tests on 28 metals, its plasma frequencies missed the measured ones by 13% in the median and were mostly too high, most of all in the magnets Fe and FeSn, at 1.7 and 2.6 times the measured."}, "notes": ["BoltzTraP2 interpolated the bands from 576 irreducible k-points. The sums over the Fermi surface are at 300 K, without spin–orbit coupling. The plasma frequency is Drude's, unscreened. All electrons are taken to have one mean free path λ, which isn't calculated. Correlations that make electrons heavier are left out."], "values": {"plasma_frequency_eV": 8.47, "rms_fermi_velocity_1e5_m_per_s": 12.4, "resistivity_times_mean_free_path_1e-16_ohm_m2": 8.69, "lowest_plasma_frequency_eV": 7.56, "highest_plasma_frequency_eV": 8.89, "resistivity_times_mean_free_path_along_best_axis_1e-16_ohm_m2": 7.85, "resistivity_times_mean_free_path_along_worst_axis_1e-16_ohm_m2": 11.1}, "structure": {"origin_choice": 2, "cell": {"a": 2.972, "c": 9.569}, "sites": [["Cu", "2c", 0.25, 0.25, 0.0702], ["Ag", "2c", 0.25, 0.25, 0.3948], ["Zn", "2c", 0.25, 0.25, 0.7873]], "relaxed_in": "r²SCAN", "starting_structure": "a calculated one from the Alexandria database"}, "ground_state": {"method": "r²SCAN", "program": "dft", "energy_above_hull_meV_per_atom": 24, "magnetic_order": "none"}, "notes_on_the_results": {"notes": ["The plasma frequency is 8.89 eV in the ab plane and 7.56 along c, with a root mean square of 8.47. On their own k-mesh, these sums have 0.25 states per eV and atom at the Fermi level.", "The resistivity times λ is 7.85 × 10⁻¹⁶ Ω m² in the ab plane and 11.1 along c, with a harmonic mean of 8.69."]}, "run_times": {"this_property": ["r²SCAN single point with band energies, 4 runs (6 atoms, 512 k-points): from 11 s (bands at 98 k-points) to 21 s (bands at 320 k-points) on 4 vCPUs (AMD EPYC), summing to 66 s.", "r²SCAN single point with band energies (6 atoms, 512 k-points, bands at 576 k-points): 8 s on 16 vCPUs (AMD EPYC).", "BoltzTraP2, band interpolation and Boltzmann transport, 3 runs (6 atoms, 5 bands): from 10 s (576 irreducible k-points) to 15 s (98 irreducible k-points) on 4 vCPUs (Intel Xeon), summing to 37 s.", "Together these used 9.0 vCPU-minutes."]}}